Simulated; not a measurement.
{"formula": "Ba4RhO6", "space_group": "R-3c", "property": "orbital make-up of the electronic states", "method": {"name": "r²SCAN, with Löwdin's projections of the states", "program": "our DFT code", "known_error": "In our tests on 61 crystals, our DFT code and VASP agreed within 0.05 eV on a centre and 1 point on a share nine times in ten, but another choice of orbitals often changes a share by 10 to 60% of itself, and typically moves a centre by 0.1 eV, or by 0.3 for an early metal's d and 0.7 for a metal's p."}, "notes": ["Our DFT code projects the states on free atoms' orbitals, made orthogonal by Löwdin's method, and our own script averages over energy, so counts and shares are approximate.", "A shell's centre is the mean energy of the middle 80% of its filled states, over all its element's atoms, and its marks are the means around their 10% and 90% points. Its count includes its share of the bonds, so a formally empty shell has one too.", "What a shell has below the lowest energy that is counted, as in the 2s bands of N, O and F, is left out, so its count can be short.", "Energies are from the valence-band top, and states are counted down to −12 eV, or −17 for Ba 5p. A shell may have gaps between its marks, so its centre is a mean and needn't be a level. Weight in a distant band can pull a mark far out, and the centre too.", "The shares of the highest filled and the lowest empty state are means over any states that are degenerate with them. Those within 0.3 eV can differ, since a flatter band nearby can outweigh that state.", "The rest of the states lies in shells that aren't named, such as most elements' outer s, or in no orbital, as between the atoms. Most metals' empty p shells aren't projected on, so their neighbours' counts and shares take in part of that weight.", "The empty d shell of Ba is projected on for the shares, and not for the counts.", "The d shell of Ba is wide enough to take in part of the neighbours' states, so its weight in the filled states can be too high.", "These states are calculated without spin–orbit coupling, which would split Ba 5p.", "The remaining notes are on the crystal's structure and ground state.", "r²SCAN can choose the wrong magnetic order, or give one to a crystal that really has none."], "caution": "The crystal's structure or ground state is in some doubt; see the notes after the results.", "values": {"filled_shells": {"Ba 5p": {"electrons_per_atom": 5.8, "centre_eV": -11.77, "lower_mark_eV": -12.3, "upper_mark_eV": -10.5}, "Rh 4d": {"electrons_per_atom": 7.1, "centre_eV": -3.2, "lower_mark_eV": -5.0, "upper_mark_eV": -0.3}, "O 2p": {"electrons_per_atom": 5.2, "centre_eV": -2.47, "lower_mark_eV": -4.5, "upper_mark_eV": -1.1}}, "shares_within_0.3_eV_of_the_valence_band_top_percent": {"O 2p": 47, "Rh 4d": 45, "Ba 5d": 5, "the rest": 4}, "shares_within_0.3_eV_of_the_conduction_band_bottom_percent": {"Rh 4d": 54, "O 2p": 38, "Ba 5d": 5, "the rest": 3}, "shares_of_the_highest_filled_state_percent": {"O 2p": 56, "Rh 4d": 38, "Ba 5d": 3, "the rest": 4}, "shares_of_the_lowest_empty_state_percent": {"Rh 4d": 57, "O 2p": 34, "Ba 5d": 5, "the rest": 3}}, "structure": {"cell": {"a": 10.223, "c": 12.652}, "sites": [["Ba", "6a", 0, 0, 0.25], ["Ba", "18e", 0.3691, 0, 0.25], ["Rh", "6b", 0, 0, 0], ["O", "36f", 0.0219, 0.176, 0.4064]], "relaxed_in": "r²SCAN", "starting_structure": "a calculated one from the Alexandria database"}, "ground_state": {"method": "r²SCAN", "program": "our DFT code", "energy_above_hull_meV_per_atom": 0, "magnetic_order": "antiferromagnetic"}, "notes_on_the_results": {"notes": ["The highest energy at which Ba 5p holds most of the states is −10.93 eV, and the next band begins 5.80 eV above that.", "The remaining notes are on the crystal's structure and ground state.", "A distortion to a lower symmetry strains the crystal by up to 0.5% and shifts atoms by up to 0.05 Å, which is averaged out in the structure that is given.", "Without a U, the gap in r²SCAN of a compound with moments on an open d shell can be several times too narrow.", "The ground state leaves out spin–orbit coupling, which is strong on Rh, and can change or remove the moments, and with them the order and any gap."]}, "run_times": {"this_property": ["Our DFT code, r²SCAN single point with density of states, 2 runs (44 atoms, 36 k-points, 288-point k-mesh for the density of states, spin-polarised): 6.2 to 7.0 min each on 16 vCPUs (AMD EPYC).", "Of these, the runs added for the analysis of the shells (methods run: r²SCAN) used 1.7 vCPU-hours.", "Of these, the runs added for the analysis of the band edges (methods run: r²SCAN) used 1.9 vCPU-hours.", "A calculation may also rest on runs that weren't added for it."]}}